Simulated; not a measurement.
{"formula": "Mn2FeInC", "space_group": "P4/mmm", "property": "relaxed structure and formation energy", "method": {"name": "r²SCAN", "program": "dft", "known_error": "On magnetic metals in our tests, it missed measured formation enthalpies by 0.08 eV per atom and volumes by 2% on average. Its competing phases and elements may have used any of our builds. Put on one zero, their energies agreed within 0.13 meV per atom in nine of ten, but about one magnetic run in fifty ended in another state."}, "notes": ["A learned potential took the relaxation's first steps, and DFT finished it. No distortion of lower symmetry was looked for, except any that an order of spins or orbitals brings, so the crystal may be unstable against one.", "The hull is built from a list of measured and predicted phases of these elements, in the same method. Most of those were relaxed by a learned potential and then loosely by DFT, which in a few left the potential's cell as it was.", "In our tests the cohesive energies of 22 transition metals missed by 0.4 eV per atom on average, and a compound carries its elements' errors in proportion.", "The states at the Fermi level are averaged over about 0.1 eV.", "Our list of phases has no other structure of this formula, so none was compared.", "r²SCAN puts the magnetic metals Cr, Fe and Co too low in energy beside many of their compounds, so one that has been made can seem unstable, most of all where that element is among its competing phases. In our tests, the formation energies of CoSb, Co₂P, Zr₂Co, HfCo₂, FeGe, FeSi and Cr₃Si lay about 0.1 to 0.2 eV per atom above measured ones, but those of Pt's alloys with Cr or Fe (CrPt₃, FePt, FePt₃ and Fe₃Pt) lay about as far below.", "r²SCAN can give a metal moments that are too large, or that the real one lacks, and can choose the wrong order.", "r²SCAN's large moments on Mn made several metals' volumes over 5% too large in our tests."], "caution": "Some of these results are doubtful; see the notes after them.", "structure": {"cell": {"a": 4.109, "c": 3.873}, "sites": [["Mn", "2e", 0, 0.5, 0.5], ["Fe", "1a", 0, 0, 0], ["In", "1c", 0.5, 0.5, 0], ["C", "1b", 0, 0, 0.5]], "relaxed_in": "r²SCAN", "before_relaxation": {"source": "a calculated one from the Alexandria database", "space_group": "P4/mmm", "cell": {"a": 3.936, "c": 3.884}, "sites": [["Mn", "2e", 0, 0.5, 0.5], ["Fe", "1a", 0, 0, 0], ["In", "1c", 0.5, 0.5, 0], ["C", "1b", 0, 0, 0.5]]}}, "values": {"formation_energy_eV_per_atom": -0.047, "energy_above_hull_meV_per_atom": 27, "cohesive_energy_eV_per_atom": 4.27, "band_gap_eV": 0.0, "states_at_fermi_level_per_eV_per_atom": 0.22, "unenhanced_sommerfeld_coefficient_mJ_per_K2_per_mol_of_atoms": 0.51, "density_g_per_cm3": 7.43, "volume_Å3_per_atom": 13.08, "magnetic_order": "antiferromagnetic", "kind_of_order_is_decided_in_this_method": true, "net_moment_μB_per_formula_unit": 0.0, "dimensions_of_bonding": 3, "is_polar": false, "nearest_neighbours_Å": {"Fe–C": 1.94, "Mn–C": 2.05, "Mn–In": 2.82}, "neighbours": {"Mn": "2 C at 2.05 Å (180° apart), 4 Fe at 2.82 Å, 4 In at 2.82 Å and 4 Mn at 2.91 Å", "Fe": "2 C at 1.94 Å (180° apart), 8 Mn at 2.82 Å and 4 In at 2.91 Å", "In": "8 Mn at 2.82 Å and 4 Fe at 2.91 Å [cuboctahedron]", "C": "2 Fe at 1.94 Å and 4 Mn at 2.05 Å [CFe₂Mn₄ octahedron]"}, "shortest_distances_of_other_pairs_Å": {"Fe–Fe": 3.87, "In–In": 3.87}, "lowest_mixture_of_other_formulas": [{"formula": "Mn3InC", "space_group": "Pm-3m", "share_of_atoms": 0.636, "formation_energy_eV_per_atom": -0.112, "structure_is_from": "the Materials Project"}, {"formula": "Fe", "share_of_atoms": 0.2}, {"formula": "MnIn4", "space_group": "Im-3m", "share_of_atoms": 0.091, "formation_energy_eV_per_atom": -0.039, "structure_is_by_analogy": true}, {"formula": "C", "share_of_atoms": 0.073}], "energy_above_that_mixture_meV_per_atom": 27}, "notes_on_the_results": {"notes": ["The formation energy is relative to antiferromagnetic δ-Mn (lower in r²SCAN than its usual form), ferromagnetic bcc Fe, tetragonal In and graphite.", "In its magnetic order, a distortion strains the crystal by up to 1.0% and shifts atoms by up to 0.05 Å, which is averaged out in the structure that is given.", "It has no gap, as the valence and conduction bands overlap, by at least 0.51 eV."]}, "run_times": {"relaxation_and_ground_state": ["The learned potential PET-OMat, first guess at the structure, which DFT may not use (5 atoms): 9 s on 4 vCPUs (AMD EPYC).", "r²SCAN single point, 20 runs (spin-polarised): from 5 s (5 atoms, 150 k-points) to 17 s (10 atoms, 294 k-points, light settings) on 4 vCPUs (AMD EPYC), summing to 3.5 min.", "r²SCAN single point, 5 runs (spin-polarised): from 9 s (10 atoms, 288 k-points, light settings) to 35 s (20 atoms, 432 k-points) on 16 vCPUs (AMD EPYC), summing to 87 s.", "r²SCAN relaxation, 2 runs (5 atoms, spin-polarised, 6 steps): 16 s (588 k-points) and 17 s (600 k-points) on 4 vCPUs (AMD EPYC).", "r²SCAN relaxation, 2 runs (spin-polarised): 19 s (10 atoms, 7×7×7 k-mesh, 6 steps) and 22 s (20 atoms, 192 k-points, 5 steps) on 16 vCPUs (AMD EPYC).", "r²SCAN single point with band energies, 3 runs (20 atoms, 432 k-points, spin-polarised): from 36 s (bands at 30 k-points) to 80 s (bands at 229 k-points) on 16 vCPUs (AMD EPYC), summing to 2.6 min.", "Together these used 92 vCPU-minutes."]}}